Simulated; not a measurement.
{"material": "LaCu₂ on AlGaSb₂(001)", "family": "metallic compounds on III–V and II–VI semiconductors", "design": {"semiconductor": "AlGaSb2", "face": "(001)", "contact": "LaCu2"}, "name": "LaCu₂ on AlGaSb₂(001)", "semiconductor": "AlGaSb2", "semiconductor_face": "(001)", "contact": "LaCu2", "contact_structure": "relaxed from COD 1524225", "contact_space_group": "P6/mmm", "spin": "none, so any magnetic order is left out", "terminating_element": null, "segregated_element": null, "method": "Periodic cells of alternating semiconductor and contact, each with two interfaces and its own orientation of the contact, which takes the strain. The learned potential PET-MAD chose each cell's endings and arrangement. Our DFT code then relaxed all but the semiconductor's middle in r²SCAN (PAW, 480 eV). A barrier joins r²SCAN's Fermi level to the bulk's HSE06 band edges through the electrostatic potential in that middle, with spin–orbit coupling in the valence edge. It and the interface energy are means of the cell's two interfaces. The interface energy is against the bulk semiconductor and the strained contact, whose strain energy is the learned potential's, at the chemical potentials given, which are in the middle of any range that is left free, and against the pure element for any added atoms. That with no reservoir has each cell at the potentials that favour it least, of those that the two crystals allow with the difference between the two mixed elements held as given. A relaxation has settled once its forces are under 0.12 eV/Å and the next step promises under 0.03 eV, or once they are under 0.35 eV/Å and two steps have gained under 0.03 eV.", "check_against_measurements": {"summary": "This method failed its comparison with measurements on such contacts. Against 47 published barriers of cleanly laid contacts on III–V crystals, nearly all pure metals and two on an antimony-covered face, it was 0.30 eV off (root mean square), and 0.19 eV too low on average. The difference between two contacts on one crystal was 0.22 eV off, which is worse than the 0.17 eV of predicting none, though the difference between two semiconductors under one metal did beat that. These compounds, the ordered alloys and interface energies are unchecked. So these values are this method's, and aren't known to be a real contact's.", "properties": {}}, "notes": ["every interface is clean and at 0 K; the search lets the outer 3 to 4 Å of each crystal mix, which for a reactive metal can take up most or all of the contact, as that may be only 11 Å thick", "the search is short and can miss the lowest arrangement, and the barriers have no image lowering or band bending", "the k-mesh is shifted to leave out the zone's centre, so states at a band's very edge aren't sampled; a negative barrier means that the Fermi level lies in the band, and its size is rough", "VASP supplied the band edges' small steps from the k-mesh to the true extrema, and the spin–orbit shift", "the two mixed elements' chemical potentials differ as the energies of formation of AlSb and GaSb do, or as nearly as the contact allows", "AlGaSb₂ is an ordered crystal, which stands for the alloy with equal parts", "a parent compound's calculated gap is 0.2 to 0.4 eV too narrow, so this crystal's is probably narrower than the real alloy's"], "caution": "Some of these results are doubtful; see the notes after them.", "electron_barrier_eV": 0.15, "hole_barrier_eV": 0.7, "hse06_band_gap_eV": 0.85, "interface_energy_J_per_m2": -0.93, "interface_energy_with_no_reservoir_J_per_m2": -0.74, "values_are": "means over the cells", "cells_without_a_result": 0, "barrier_standard_error_eV": 0.12, "barrier_standard_error_is": "from the difference between a cell's two interfaces", "chemical_potentials_against_the_elements_eV": {"Al": -0.3, "Ga": -0.23, "Sb": -0.23, "La": -0.3, "Cu": -0.15}, "cells": [{"contact_face": "(10-11)", "contact_strains_percent": [4.0, -5.0], "area_angstrom2": 114.0, "formula": "Al24Cu50Ga31La32Sb55", "electron_barrier_eV": 0.16, "hole_barrier_eV": 0.68, "interface_energy_J_per_m2": -1.06, "rough_electron_barriers_at_the_semiconductors_upper_and_lower_faces_from_the_field_in_its_middle_eV": [0.37, -0.04], "depth_of_the_deepest_atom_whose_bonding_differs_from_the_bulks_angstrom": 6.2, "k_mesh": [4, 2, 1], "largest_force_eV_per_angstrom": 0.096, "relaxation_settled": true, "thickest_mixed_layer_angstrom": 6.8, "contact_atoms": 82, "contact_atoms_over_3.6_angstrom_from_the_semiconductors": 31, "structure_from_the_learned_potential": {"lattice_angstrom": [[8.716, 0.0, 0.0], [0.0, 13.075, 0.0], [-1.849, 3.026, 42.28]], "species": ["Cu", "Cu", "Cu", "Cu", "Cu", "La", "La", "La", "La", "La", "Cu", "Cu", "Cu", "Cu", "Sb", "Cu", "Cu", "Ga", "Ga", "Ga", "Cu", "Cu", "Cu", "Ga", "Ga", "Cu", "Ga", "La", "La", "La", "La", "La", "La", "Sb", "Sb", "Sb", "Sb", "Sb", "Sb", "Al", "Al", "Al", "Al", "Al", "Al", "Sb", "Sb", "Sb", "Sb", "Sb", "Sb", "Ga", "Ga", "Ga", "Ga", "Ga", "Ga", "Sb", "Sb", "Sb", "Sb", "Sb", "Sb", "Al", "Al", "Al", "Al", "Al", "Al", "Sb", "Sb", "Sb", "Sb", "Sb", "Sb", "Ga", "Ga", "Ga", "Ga", "Ga", "Ga", "Sb", "Sb", "Sb", "Sb", "Sb", "Sb", "Al", "Al", "Al", "Al", "Al", "Al", "Sb", "Sb", "Sb", "Sb", "Sb", "Sb", "Ga", "Ga", "Ga", "Ga", "Ga", "Ga", "Sb", "Sb", "Sb", "Sb", "Sb", "Sb", "Al", "Al", "Al", "Al", "Al", "Al", "Cu", "Sb", "Sb", "Sb", "Sb", "Sb", "Sb", "Ga", "Cu", "Ga", "Ga", "La", "Ga", "Cu", "Ga", "La", "La", "La", "Ga", "La", "Cu", "Ga", "Sb", "La", "Cu", "Sb", "Sb", "Cu", "Sb", "Cu", "Sb", "Cu", "Sb", "Cu", "Cu", "La", "La", "La", "La", "La", "Cu", "Cu", "Cu", "Cu", "Cu", "Cu", "Cu", "Cu", "Cu", "Cu", "La", "La", "La", "La", "La", "Cu", "Cu", "Cu", "Cu", "Cu", "Cu", "Cu", "Cu", "Cu", "Cu", "La", "La", "La", "La", "La", "Cu", "Cu", "Cu", "Cu", "Cu"], "cartesian_positions_angstrom": [[1.382, 2.181, -18.416], [8.408, 9.93, -18.568], [4.956, 12.724, -18.545], [3.272, 7.31, -18.138], [6.396, 4.762, -18.102], [1.718, 12.196, -17.986], [5.052, 9.795, -17.98], [8.232, 7.002, -17.798], [3.308, 4.402, -17.558], [6.775, 1.769, -17.562], [7.311, 11.973, -17.781], [1.78, 9.004, -17.341], [3.537, 1.425, -17.233], [5.321, 6.675, -16.675], [0.124, 4.123, -16.34], [2.083, 6.728, -16.054], [1.373, 1.733, -16.093], [8.51, 9.841, -16.16], [4.512, 12.564, -16.111], [5.934, 4.424, -15.719], [3.724, 8.468, -15.829], [8.642, 12.714, -15.73], [6.55, 11.123, -15.615], [2.236, 10.404, -15.407], [6.331, 8.613, -15.326], [2.292, 12.866, -14.96], [6.534, 0.306, -14.798], [4.236, 2.18, -14.04], [0.014, 6.544, -13.86], [4.356, 6.523, -13.682], [8.692, 2.13, -13.563], [4.432, 10.87, -13.455], [8.681, 11.001, -13.232], [6.526, 4.361, -12.531], [2.165, 4.379, -12.512], [2.155, 8.668, -12.465], [6.582, 8.618, -12.391], [2.246, 0.052, -12.308], [6.407, 0.112, -12.105], [2.158, 6.513, -10.798], [2.221, 10.824, -10.761], [6.555, 6.435, -10.776], [2.255, 2.297, -10.773], [6.506, 10.832, -10.689], [6.507, 2.376, -10.69], [4.351, 6.515, -9.271], [0.02, 10.886, -9.248], [0.036, 2.22, -9.262], [0.005, 6.513, -9.239], [4.344, 10.867, -9.181], [4.358, 2.238, -9.166], [-0.0, 0.029, -7.709], [8.721, 4.357, -7.674], [8.715, 8.692, -7.69], [4.358, 0.024, -7.674], [4.353, 4.398, -7.652], [4.358, 8.661, -7.677], [6.537, 13.075, -6.152], [6.537, 4.358, -6.152], [6.537, 8.716, -6.152], [2.179, 0.0, -6.152], [2.179, 4.358, -6.152], [2.179, 8.716, -6.152], [6.537, 10.896, -4.608], [6.537, 2.179, -4.608], [6.537, 6.537, -4.608], [2.179, 10.896, -4.608], [2.179, 2.179, -4.608], [2.179, 6.537, -4.608], [0.0, 10.896, -3.064], [8.716, 2.179, -3.064], [8.716, 6.537, -3.064], [4.358, 10.896, -3.064], [4.358, 2.179, -3.064], [4.358, 6.537, -3.064], [0.0, 0.0, -1.532], [8.716, 4.358, -1.532], [8.716, 8.716, -1.532], [4.358, 0.0, -1.532], [4.358, 4.358, -1.532], [4.358, 8.716, -1.532], [6.537, 13.075, 0.0], [6.537, 4.358, 0.0], [6.537, 8.716, 0.0], [2.179, 0.0, 0.0], [2.179, 4.358, 0.0], [2.179, 8.716, 0.0], [6.537, 10.896, 1.544], [6.537, 2.179, 1.544], [6.537, 6.537, 1.544], [2.179, 10.896, 1.544], [2.179, 2.179, 1.544], [2.179, 6.537, 1.544], [0.0, 10.896, 3.088], [8.716, 2.179, 3.088], [8.716, 6.537, 3.088], [4.358, 10.896, 3.088], [4.358, 2.179, 3.088], [4.358, 6.537, 3.088], [0.0, 0.0, 4.62], [8.716, 4.358, 4.62], [8.716, 8.716, 4.62], [4.358, 0.0, 4.62], [4.358, 4.358, 4.62], [4.358, 8.716, 4.62], [6.537, 13.075, 6.152], [6.537, 4.358, 6.152], [6.537, 8.716, 6.152], [2.179, 0.0, 6.152], [2.179, 4.358, 6.152], [2.179, 8.716, 6.152], [6.414, 10.89, 7.718], [6.408, 2.135, 7.644], [6.56, 6.608, 7.762], [2.145, 10.896, 7.689], [2.086, 2.188, 7.642], [2.178, 6.544, 7.751], [7.194, 4.412, 8.889], [4.252, 1.925, 9.128], [-0.104, 2.26, 9.161], [8.64, 11.093, 9.235], [4.242, 10.834, 9.368], [4.405, 6.576, 9.375], [0.053, 6.551, 9.446], [5.147, 4.176, 10.382], [8.303, 0.144, 10.725], [0.709, 8.846, 10.826], [3.245, 8.46, 11.025], [6.436, 9.291, 11.163], [1.604, 1.467, 11.208], [1.796, 6.156, 11.507], [2.686, 3.853, 11.55], [2.12, 11.549, 11.709], [8.232, 4.175, 11.915], [5.029, 1.679, 12.201], [6.873, 12.245, 12.513], [4.522, 5.911, 12.903], [8.563, 0.911, 13.096], [1.988, 2.331, 13.546], [4.127, 9.699, 13.61], [1.374, 8.162, 13.742], [1.708, 4.822, 13.798], [7.108, 7.372, 13.879], [0.066, 11.472, 14.237], [6.636, 10.078, 14.248], [3.57, 13.066, 14.35], [0.022, 2.868, 14.738], [6.215, 3.529, 14.736], [1.182, 0.718, 15.459], [2.938, 6.009, 15.774], [4.967, 11.173, 15.814], [8.268, 8.608, 16.02], [6.804, 0.489, 15.932], [3.286, 2.881, 16.292], [8.439, 5.483, 16.342], [5.153, 8.293, 16.453], [1.957, 10.858, 16.588], [7.242, 10.67, 16.659], [5.376, 5.25, 16.659], [1.698, 7.926, 17.008], [3.78, 13.048, 16.923], [0.111, 2.334, 17.13], [3.083, 9.076, 18.734], [4.89, 1.389, 18.485], [6.491, 6.533, 18.518], [8.396, 11.793, 18.504], [1.23, 3.903, 18.666], [3.309, 6.157, 19.152], [5.28, 11.458, 19.047], [6.726, 3.705, 19.134], [8.512, 8.845, 19.175], [1.668, 0.925, 19.078], [5.348, 8.465, 19.608], [7.276, 0.824, 19.101], [0.085, 5.957, 19.503], [1.884, 11.053, 19.577], [3.556, 3.26, 19.485], [1.204, 7.161, 21.469], [3.06, 12.356, 21.272], [4.617, 4.456, 21.503], [6.529, 9.718, 21.419], [8.254, 1.928, 21.188], [1.457, 4.269, 21.739], [3.284, 9.381, 21.84], [5.105, 1.54, 21.519], [6.691, 6.794, 21.833], [8.599, 11.996, 21.731], [3.487, 6.463, 22.409], [5.278, 11.689, 22.12], [6.921, 3.804, 22.32], [0.05, 9.115, 22.454], [1.872, 1.32, 22.045]]}, "structure_relaxed_in_r2scan": {"lattice_angstrom": [[8.716, 0.0, 0.0], [0.0, 13.075, 0.0], [-1.839, 2.975, 42.391]], "species": ["Cu", "Cu", "Cu", "Cu", "Cu", "La", "La", "La", "La", "La", "Cu", "Cu", "Cu", "Cu", "Sb", "Cu", "Cu", "Ga", "Ga", "Ga", "Cu", "Cu", "Cu", "Ga", "Ga", "Cu", "Ga", "La", "La", "La", "La", "La", "La", "Sb", "Sb", "Sb", "Sb", "Sb", "Sb", "Al", "Al", "Al", "Al", "Al", "Al", "Sb", "Sb", "Sb", "Sb", "Sb", "Sb", "Ga", "Ga", "Ga", "Ga", "Ga", "Ga", "Sb", "Sb", "Sb", "Sb", "Sb", "Sb", "Al", "Al", "Al", "Al", "Al", "Al", "Sb", "Sb", "Sb", "Sb", "Sb", "Sb", "Ga", "Ga", "Ga", "Ga", "Ga", "Ga", "Sb", "Sb", "Sb", "Sb", "Sb", "Sb", "Al", "Al", "Al", "Al", "Al", "Al", "Sb", "Sb", "Sb", "Sb", "Sb", "Sb", "Ga", "Ga", "Ga", "Ga", "Ga", "Ga", "Sb", "Sb", "Sb", "Sb", "Sb", "Sb", "Al", "Al", "Al", "Al", "Al", "Al", "Cu", "Sb", "Sb", "Sb", "Sb", "Sb", "Sb", "Ga", "Cu", "Ga", "Ga", "La", "Ga", "Cu", "Ga", "La", "La", "La", "Ga", "La", "Cu", "Ga", "Sb", "La", "Cu", "Sb", "Sb", "Cu", "Sb", "Cu", "Sb", "Cu", "Sb", "Cu", "Cu", "La", "La", "La", "La", "La", "Cu", "Cu", "Cu", "Cu", "Cu", "Cu", "Cu", "Cu", "Cu", "Cu", "La", "La", "La", "La", "La", "Cu", "Cu", "Cu", "Cu", "Cu", "Cu", "Cu", "Cu", "Cu", "Cu", "La", "La", "La", "La", "La", "Cu", "Cu", "Cu", "Cu", "Cu"], "cartesian_positions_angstrom": [[1.372, 2.144, -18.476], [8.378, 9.931, -18.587], [4.929, 12.731, -18.557], [3.222, 7.307, -18.207], [6.294, 4.782, -18.228], [1.706, 12.193, -18.04], [5.065, 9.798, -18.05], [8.261, 6.923, -17.873], [3.23, 4.392, -17.59], [6.819, 1.792, -17.617], [7.262, 11.951, -17.765], [1.776, 8.999, -17.332], [3.548, 1.415, -17.272], [5.232, 6.682, -16.754], [0.088, 4.11, -16.279], [2.148, 6.794, -16.043], [1.401, 1.731, -16.144], [8.478, 9.763, -16.194], [4.507, 12.562, -16.115], [5.918, 4.457, -15.825], [3.782, 8.524, -15.847], [8.646, 12.745, -15.798], [6.552, 11.094, -15.61], [2.274, 10.439, -15.454], [6.322, 8.581, -15.333], [2.28, 12.872, -14.931], [6.54, 0.292, -14.817], [4.286, 2.186, -14.072], [0.044, 6.582, -13.942], [4.373, 6.529, -13.706], [8.709, 2.135, -13.623], [4.451, 10.875, -13.433], [8.694, 11.005, -13.334], [6.547, 4.377, -12.494], [2.192, 4.381, -12.464], [2.18, 8.65, -12.412], [6.613, 8.6, -12.36], [2.249, 0.059, -12.292], [6.439, 0.109, -12.124], [2.165, 6.506, -10.763], [2.2, 10.826, -10.758], [6.548, 6.433, -10.752], [2.228, 2.285, -10.762], [6.519, 10.829, -10.688], [6.518, 2.367, -10.696], [4.352, 6.515, -9.229], [0.016, 10.887, -9.219], [0.028, 2.218, -9.227], [0.001, 6.506, -9.208], [4.342, 10.869, -9.185], [4.354, 2.233, -9.174], [-0.001, 0.028, -7.701], [8.721, 4.359, -7.662], [8.716, 8.69, -7.688], [4.361, 0.023, -7.686], [4.354, 4.385, -7.651], [4.359, 8.674, -7.675], [6.537, 13.075, -6.152], [6.537, 4.358, -6.152], [6.537, 8.716, -6.152], [2.179, 0.0, -6.152], [2.179, 4.358, -6.152], [2.179, 8.716, -6.152], [6.537, 10.896, -4.608], [6.537, 2.179, -4.608], [6.537, 6.537, -4.608], [2.179, 10.896, -4.608], [2.179, 2.179, -4.608], [2.179, 6.537, -4.608], [0.0, 10.896, -3.064], [8.716, 2.179, -3.064], [8.716, 6.537, -3.064], [4.358, 10.896, -3.064], [4.358, 2.179, -3.064], [4.358, 6.537, -3.064], [0.0, 0.0, -1.532], [8.716, 4.358, -1.532], [8.716, 8.716, -1.532], [4.358, 0.0, -1.532], [4.358, 4.358, -1.532], [4.358, 8.716, -1.532], [6.537, 13.075, 0.0], [6.537, 4.358, 0.0], [6.537, 8.716, 0.0], [2.179, 0.0, 0.0], [2.179, 4.358, 0.0], [2.179, 8.716, 0.0], [6.537, 10.896, 1.544], [6.537, 2.179, 1.544], [6.537, 6.537, 1.544], [2.179, 10.896, 1.544], [2.179, 2.179, 1.544], [2.179, 6.537, 1.544], [0.0, 10.896, 3.088], [8.716, 2.179, 3.088], [8.716, 6.537, 3.088], [4.358, 10.896, 3.088], [4.358, 2.179, 3.088], [4.358, 6.537, 3.088], [0.0, 0.0, 4.62], [8.716, 4.358, 4.62], [8.716, 8.716, 4.62], [4.358, 0.0, 4.62], [4.358, 4.358, 4.62], [4.358, 8.716, 4.62], [6.537, 13.075, 6.152], [6.537, 4.358, 6.152], [6.537, 8.716, 6.152], [2.179, 0.0, 6.152], [2.179, 4.358, 6.152], [2.179, 8.716, 6.152], [6.444, 10.893, 7.709], [6.401, 2.137, 7.667], [6.565, 6.607, 7.765], [2.176, 10.894, 7.699], [2.116, 2.19, 7.67], [2.157, 6.534, 7.746], [7.172, 4.391, 8.907], [4.27, 1.865, 9.176], [-0.096, 2.252, 9.153], [8.67, 11.074, 9.205], [4.296, 10.874, 9.331], [4.386, 6.545, 9.327], [0.046, 6.546, 9.431], [5.12, 4.186, 10.413], [8.296, 0.104, 10.69], [0.75, 8.811, 10.82], [3.283, 8.42, 11.045], [6.52, 9.342, 11.186], [1.555, 1.452, 11.22], [1.81, 6.185, 11.516], [2.639, 3.844, 11.548], [2.194, 11.556, 11.662], [8.184, 4.234, 11.911], [5.057, 1.736, 12.285], [6.85, 12.256, 12.547], [4.527, 5.951, 12.92], [8.513, 0.947, 13.06], [1.906, 2.322, 13.536], [4.204, 9.719, 13.606], [1.426, 8.242, 13.754], [1.719, 4.764, 13.84], [7.156, 7.38, 13.822], [0.111, 11.466, 14.193], [6.681, 10.1, 14.296], [3.549, 13.062, 14.348], [-0.005, 2.864, 14.779], [6.223, 3.561, 14.776], [1.189, 0.708, 15.477], [2.945, 6.038, 15.734], [4.932, 11.183, 15.842], [8.27, 8.664, 15.996], [6.817, 0.461, 15.949], [3.26, 2.89, 16.256], [8.429, 5.532, 16.281], [5.131, 8.315, 16.49], [1.871, 10.902, 16.691], [7.189, 10.659, 16.748], [5.36, 5.274, 16.67], [1.716, 7.962, 16.996], [3.734, 13.084, 16.905], [0.145, 2.328, 17.13], [3.072, 9.097, 18.769], [4.84, 1.383, 18.518], [6.502, 6.535, 18.546], [8.356, 11.819, 18.559], [1.22, 3.911, 18.664], [3.274, 6.156, 19.108], [5.21, 11.476, 19.054], [6.734, 3.692, 19.048], [8.509, 8.832, 19.168], [1.652, 0.949, 19.146], [5.326, 8.447, 19.636], [7.225, 0.81, 19.172], [0.067, 5.937, 19.528], [1.832, 11.054, 19.665], [3.555, 3.271, 19.498], [1.208, 7.142, 21.481], [3.077, 12.352, 21.305], [4.638, 4.466, 21.489], [6.532, 9.7, 21.44], [8.232, 1.916, 21.233], [1.46, 4.258, 21.794], [3.28, 9.365, 21.869], [5.118, 1.568, 21.59], [6.68, 6.778, 21.835], [8.546, 11.985, 21.806], [3.476, 6.43, 22.399], [5.291, 11.661, 22.162], [6.947, 3.831, 22.282], [0.062, 9.078, 22.449], [1.86, 1.296, 22.116]]}}, {"contact_face": "(10-10)", "contact_strains_percent": [4.9, -6.6], "area_angstrom2": 114.0, "formula": "Al24Cu42Ga25La28Sb54", "electron_barrier_eV": 0.14, "hole_barrier_eV": 0.71, "interface_energy_J_per_m2": -0.8, "rough_electron_barriers_at_the_semiconductors_upper_and_lower_faces_from_the_field_in_its_middle_eV": [0.26, 0.02], "k_mesh": [4, 2, 1], "largest_force_eV_per_angstrom": 0.105, "relaxation_settled": true, "thickest_mixed_layer_angstrom": 5.7, "contact_atoms": 70, "contact_atoms_over_3.6_angstrom_from_the_semiconductors": 32, "structure_from_the_learned_potential": {"lattice_angstrom": [[-8.716, 0.0, 0.0], [-4.358, -13.075, 0.0], [-0.92, 1.504, 39.069]], "species": ["Cu", "Cu", "Cu", "Cu", "Cu", "Cu", "Cu", "Cu", "Cu", "Cu", "Cu", "Cu", "Cu", "Sb", "Cu", "La", "La", "La", "La", "La", "La", "Sb", "Sb", "Sb", "Sb", "Sb", "Ga", "Al", "Al", "Al", "Al", "Al", "Al", "Sb", "Sb", "Sb", "Sb", "Sb", "Sb", "Ga", "Ga", "Ga", "Ga", "Ga", "Ga", "Sb", "Sb", "Sb", "Sb", "Sb", "Sb", "Al", "Al", "Al", "Al", "Al", "Al", "Sb", "Sb", "Sb", "Sb", "Sb", "Sb", "Ga", "Ga", "Ga", "Ga", "Ga", "Ga", "Sb", "Sb", "Sb", "Sb", "Sb", "Sb", "Al", "Al", "Al", "Al", "Al", "Al", "Sb", "Sb", "Sb", "Sb", "Sb", "Sb", "Ga", "Ga", "Ga", "Ga", "Ga", "Ga", "Sb", "Sb", "Sb", "Sb", "Sb", "Sb", "Al", "Al", "Al", "Al", "Al", "Al", "Sb", "Sb", "Sb", "Sb", "Sb", "Sb", "Ga", "Ga", "La", "La", "Ga", "La", "Ga", "La", "Ga", "Sb", "Sb", "Sb", "Sb", "Cu", "La", "La", "Ga", "La", "La", "Sb", "Cu", "Cu", "Cu", "Cu", "Cu", "Cu", "Cu", "Cu", "Sb", "Cu", "Cu", "Cu", "Cu", "Cu", "La", "La", "La", "La", "La", "La", "La", "Cu", "Cu", "Cu", "Cu", "Cu", "Cu", "Cu", "Cu", "Cu", "Cu", "Cu", "Cu", "Cu", "Cu", "La", "La", "La", "La", "La", "La", "La"], "cartesian_positions_angstrom": [[-8.964, -0.991, -16.113], [-5.562, -9.208, -16.434], [-3.27, -8.8, -16.153], [-8.995, -12.49, -15.901], [-9.293, -6.7, -16.11], [-4.26, -4.14, -16.225], [-2.446, -2.46, -15.879], [-6.977, -11.009, -15.912], [-10.071, -8.56, -14.766], [-10.672, -10.806, -15.486], [-7.528, -8.652, -15.035], [-2.327, -0.146, -14.926], [-2.072, -4.796, -15.065], [-6.62, -4.341, -15.002], [-11.267, -13.098, -14.927], [-8.739, -2.184, -13.522], [-4.486, -10.846, -13.807], [-4.32, -6.566, -13.874], [-4.382, -2.148, -13.551], [-8.733, -10.962, -13.291], [-8.634, -6.411, -13.251], [-11.004, -8.687, -12.312], [-6.477, -8.7, -12.41], [-2.125, -0.002, -12.277], [-6.638, 0.015, -12.3], [-2.26, -4.364, -12.383], [-6.219, -4.367, -12.31], [-6.534, -2.307, -10.858], [-6.399, -6.433, -10.857], [-10.985, -10.864, -10.708], [-6.464, -10.844, -10.718], [-2.247, -6.515, -10.695], [-2.199, -2.204, -10.69], [-8.654, -6.528, -9.325], [-8.721, -10.881, -9.274], [-4.41, -2.169, -9.231], [-8.681, -2.22, -9.254], [-4.377, -6.525, -9.146], [-4.367, -10.888, -9.122], [-8.713, -8.69, -7.724], [-8.715, -4.392, -7.703], [-4.361, -8.7, -7.627], [-4.361, -4.326, -7.657], [-4.36, 0.02, -7.697], [-0.0, -0.051, -7.672], [-10.896, -8.716, -6.152], [-2.179, -4.358, -6.152], [-6.537, -8.716, -6.152], [-6.537, -4.358, -6.152], [-6.537, 0.0, -6.152], [-2.179, 0.0, -6.152], [-10.896, -10.896, -4.608], [-2.179, -6.537, -4.608], [-6.537, -10.896, -4.608], [-6.537, -6.537, -4.608], [-6.537, -2.179, -4.608], [-2.179, -2.179, -4.608], [-8.716, -10.896, -3.064], [-8.716, -6.537, -3.064], [-4.358, -10.896, -3.064], [-4.358, -6.537, -3.064], [-4.358, -2.179, -3.064], [-8.716, -2.179, -3.064], [-8.716, -8.716, -1.532], [-8.716, -4.358, -1.532], [-4.358, -8.716, -1.532], [-4.358, -4.358, -1.532], [-4.358, 0.0, -1.532], [0.0, 0.0, -1.532], [-10.896, -8.716, 0.0], [-2.179, -4.358, 0.0], [-6.537, -8.716, 0.0], [-6.537, -4.358, 0.0], [-6.537, 0.0, 0.0], [-2.179, 0.0, 0.0], [-10.896, -10.896, 1.544], [-2.179, -6.537, 1.544], [-6.537, -10.896, 1.544], [-6.537, -6.537, 1.544], [-6.537, -2.179, 1.544], [-2.179, -2.179, 1.544], [-8.716, -10.896, 3.088], [-8.716, -6.537, 3.088], [-4.358, -10.896, 3.088], [-4.358, -6.537, 3.088], [-4.358, -2.179, 3.088], [-8.716, -2.179, 3.088], [-8.716, -8.716, 4.62], [-8.716, -4.358, 4.62], [-4.358, -8.716, 4.62], [-4.358, -4.358, 4.62], [-4.358, 0.0, 4.62], [0.0, 0.0, 4.62], [-10.896, -8.716, 6.152], [-2.179, -4.358, 6.152], [-6.537, -8.716, 6.152], [-6.537, -4.358, 6.152], [-6.537, 0.0, 6.152], [-2.179, 0.0, 6.152], [-10.9, -10.866, 7.724], [-2.218, -6.559, 7.716], [-6.457, -10.892, 7.709], [-6.483, -6.53, 7.647], [-6.447, -2.193, 7.63], [-2.218, -2.169, 7.687], [-8.636, -2.152, 9.17], [-4.406, -6.724, 9.286], [-4.388, -2.105, 9.309], [-8.659, -10.801, 9.312], [-4.344, -10.677, 9.381], [-8.646, -6.773, 9.272], [-9.808, -4.556, 10.138], [-3.551, -4.481, 10.651], [-10.802, -12.968, 10.713], [-6.615, -4.428, 10.744], [-10.141, -8.839, 10.725], [-6.438, -8.972, 11.355], [-7.604, -12.225, 11.485], [-1.854, -1.935, 11.664], [-5.064, -11.867, 11.74], [-4.873, -6.565, 12.72], [-9.54, -4.801, 12.939], [-6.599, -2.035, 13.081], [-9.183, -10.772, 13.197], [-4.51, -0.415, 13.251], [-10.866, -8.059, 13.784], [-3.958, -3.898, 14.097], [-5.29, -8.972, 14.494], [-12.495, -12.459, 14.484], [-7.357, -6.126, 14.723], [-2.417, -1.1, 14.776], [-9.253, -3.032, 15.005], [-7.872, -9.202, 15.084], [-8.268, -12.009, 15.402], [-6.835, -3.118, 15.412], [-4.264, -6.733, 15.402], [-10.35, -10.557, 15.556], [-10.355, -5.421, 15.478], [-3.342, -8.947, 16.394], [-6.191, -10.822, 16.442], [-9.222, -7.463, 16.474], [-10.161, -12.848, 16.653], [-5.533, -4.944, 16.593], [-2.408, -3.315, 16.631], [-7.943, -1.352, 16.729], [-8.472, -4.085, 17.944], [-2.883, -6.203, 17.988], [-6.081, -7.822, 17.722], [-12.206, -11.544, 18.12], [-9.1, -9.974, 18.061], [-2.226, -0.56, 17.974], [-5.167, -2.425, 17.83], [-5.775, -5.134, 19.094], [-8.674, -6.908, 19.004], [-3.412, -8.871, 19.218], [-9.791, -12.939, 19.237], [-6.174, -10.587, 19.108], [-7.948, -1.297, 19.251], [-2.55, -3.313, 19.118], [-6.403, -2.891, 20.428], [-9.932, -5.113, 20.357], [-5.038, -7.249, 20.476], [-10.717, -10.725, 20.59], [-7.27, -8.64, 20.404], [-5.092, -12.641, 20.368], [-4.14, -1.713, 20.626], [-1.185, -2.314, 21.649], [-3.889, -4.727, 21.396], [-7.367, -5.28, 21.696], [-4.815, -10.001, 21.652], [-10.01, -7.948, 21.51], [-7.904, -11.83, 21.207], [-6.895, -0.312, 21.92]]}, "structure_relaxed_in_r2scan": {"lattice_angstrom": [[-8.716, 0.0, 0.0], [-4.358, -13.075, 0.0], [-0.957, 1.489, 39.147]], "species": ["Cu", "Cu", "Cu", "Cu", "Cu", "Cu", "Cu", "Cu", "Cu", "Cu", "Cu", "Cu", "Cu", "Sb", "Cu", "La", "La", "La", "La", "La", "La", "Sb", "Sb", "Sb", "Sb", "Sb", "Ga", "Al", "Al", "Al", "Al", "Al", "Al", "Sb", "Sb", "Sb", "Sb", "Sb", "Sb", "Ga", "Ga", "Ga", "Ga", "Ga", "Ga", "Sb", "Sb", "Sb", "Sb", "Sb", "Sb", "Al", "Al", "Al", "Al", "Al", "Al", "Sb", "Sb", "Sb", "Sb", "Sb", "Sb", "Ga", "Ga", "Ga", "Ga", "Ga", "Ga", "Sb", "Sb", "Sb", "Sb", "Sb", "Sb", "Al", "Al", "Al", "Al", "Al", "Al", "Sb", "Sb", "Sb", "Sb", "Sb", "Sb", "Ga", "Ga", "Ga", "Ga", "Ga", "Ga", "Sb", "Sb", "Sb", "Sb", "Sb", "Sb", "Al", "Al", "Al", "Al", "Al", "Al", "Sb", "Sb", "Sb", "Sb", "Sb", "Sb", "Ga", "Ga", "La", "La", "Ga", "La", "Ga", "La", "Ga", "Sb", "Sb", "Sb", "Sb", "Cu", "La", "La", "Ga", "La", "La", "Sb", "Cu", "Cu", "Cu", "Cu", "Cu", "Cu", "Cu", "Cu", "Sb", "Cu", "Cu", "Cu", "Cu", "Cu", "La", "La", "La", "La", "La", "La", "La", "Cu", "Cu", "Cu", "Cu", "Cu", "Cu", "Cu", "Cu", "Cu", "Cu", "Cu", "Cu", "Cu", "Cu", "La", "La", "La", "La", "La", "La", "La"], "cartesian_positions_angstrom": [[-8.95, -0.95, -16.135], [-5.533, -9.244, -16.512], [-3.267, -8.77, -16.198], [-9.039, -12.379, -16.022], [-9.22, -6.651, -16.146], [-4.264, -4.136, -16.246], [-2.456, -2.486, -15.902], [-6.94, -11.02, -15.917], [-10.063, -8.469, -14.804], [-10.691, -10.716, -15.412], [-7.486, -8.674, -15.044], [-2.34, -0.175, -14.951], [-2.036, -4.802, -15.046], [-6.608, -4.371, -15.004], [-11.243, -13.06, -14.929], [-8.723, -2.183, -13.583], [-4.516, -10.873, -13.842], [-4.333, -6.557, -13.824], [-4.381, -2.166, -13.596], [-8.726, -10.984, -13.344], [-8.631, -6.429, -13.241], [-11.012, -8.716, -12.332], [-6.472, -8.716, -12.378], [-2.14, -0.023, -12.268], [-6.632, 0.005, -12.288], [-2.228, -4.367, -12.365], [-6.164, -4.367, -12.308], [-6.558, -2.319, -10.853], [-6.427, -6.431, -10.838], [-10.969, -10.876, -10.707], [-6.496, -10.864, -10.707], [-2.233, -6.547, -10.699], [-2.204, -2.209, -10.689], [-8.664, -6.532, -9.293], [-8.729, -10.892, -9.238], [-4.419, -2.186, -9.226], [-8.696, -2.212, -9.232], [-4.374, -6.526, -9.16], [-4.371, -10.891, -9.139], [-8.714, -8.696, -7.716], [-8.714, -4.381, -7.701], [-4.362, -8.703, -7.644], [-4.36, -4.335, -7.662], [-4.36, -0.004, -7.697], [-0.0, -0.042, -7.676], [-10.896, -8.716, -6.152], [-2.179, -4.358, -6.152], [-6.537, -8.716, -6.152], [-6.537, -4.358, -6.152], [-6.537, 0.0, -6.152], [-2.179, 0.0, -6.152], [-10.896, -10.896, -4.608], [-2.179, -6.537, -4.608], [-6.537, -10.896, -4.608], [-6.537, -6.537, -4.608], [-6.537, -2.179, -4.608], [-2.179, -2.179, -4.608], [-8.716, -10.896, -3.064], [-8.716, -6.537, -3.064], [-4.358, -10.896, -3.064], [-4.358, -6.537, -3.064], [-4.358, -2.179, -3.064], [-8.716, -2.179, -3.064], [-8.716, -8.716, -1.532], [-8.716, -4.358, -1.532], [-4.358, -8.716, -1.532], [-4.358, -4.358, -1.532], [-4.358, 0.0, -1.532], [0.0, 0.0, -1.532], [-10.896, -8.716, 0.0], [-2.179, -4.358, 0.0], [-6.537, -8.716, 0.0], [-6.537, -4.358, 0.0], [-6.537, 0.0, 0.0], [-2.179, 0.0, 0.0], [-10.896, -10.896, 1.544], [-2.179, -6.537, 1.544], [-6.537, -10.896, 1.544], [-6.537, -6.537, 1.544], [-6.537, -2.179, 1.544], [-2.179, -2.179, 1.544], [-8.716, -10.896, 3.088], [-8.716, -6.537, 3.088], [-4.358, -10.896, 3.088], [-4.358, -6.537, 3.088], [-4.358, -2.179, 3.088], [-8.716, -2.179, 3.088], [-8.716, -8.716, 4.62], [-8.716, -4.358, 4.62], [-4.358, -8.716, 4.62], [-4.358, -4.358, 4.62], [-4.358, 0.0, 4.62], [0.0, 0.0, 4.62], [-10.896, -8.716, 6.152], [-2.179, -4.358, 6.152], [-6.537, -8.716, 6.152], [-6.537, -4.358, 6.152], [-6.537, 0.0, 6.152], [-2.179, 0.0, 6.152], [-10.919, -10.877, 7.73], [-2.226, -6.55, 7.737], [-6.486, -10.898, 7.713], [-6.468, -6.523, 7.656], [-6.464, -2.197, 7.626], [-2.225, -2.171, 7.699], [-8.641, -2.126, 9.174], [-4.4, -6.725, 9.316], [-4.412, -2.096, 9.281], [-8.691, -10.823, 9.297], [-4.371, -10.733, 9.361], [-8.645, -6.767, 9.27], [-9.797, -4.529, 10.116], [-3.552, -4.465, 10.701], [-10.824, -13.015, 10.752], [-6.585, -4.388, 10.776], [-10.124, -8.821, 10.746], [-6.422, -8.977, 11.366], [-7.649, -12.214, 11.53], [-1.934, -1.924, 11.673], [-5.11, -11.933, 11.697], [-4.871, -6.631, 12.731], [-9.566, -4.795, 12.892], [-6.597, -2.037, 13.131], [-9.175, -10.694, 13.222], [-4.561, -0.378, 13.33], [-10.816, -7.984, 13.849], [-3.938, -3.941, 14.071], [-5.335, -8.993, 14.448], [-12.588, -12.388, 14.476], [-7.317, -6.046, 14.712], [-2.466, -1.12, 14.786], [-9.24, -3.02, 15.012], [-7.854, -9.162, 15.081], [-8.225, -11.956, 15.376], [-6.813, -3.119, 15.462], [-4.348, -6.791, 15.424], [-10.385, -10.588, 15.556], [-10.229, -5.366, 15.524], [-3.493, -9.06, 16.316], [-6.16, -10.814, 16.463], [-9.104, -7.397, 16.524], [-10.115, -12.821, 16.648], [-5.48, -4.95, 16.626], [-2.375, -3.316, 16.661], [-7.944, -1.366, 16.774], [-8.42, -4.135, 17.997], [-2.866, -6.226, 17.96], [-6.094, -7.804, 17.742], [-12.206, -11.577, 18.153], [-9.053, -9.961, 18.025], [-2.233, -0.558, 17.971], [-5.166, -2.407, 17.843], [-5.69, -5.121, 19.13], [-8.703, -6.939, 19.048], [-3.346, -8.867, 19.22], [-9.724, -12.91, 19.234], [-6.153, -10.596, 19.149], [-7.992, -1.32, 19.288], [-2.573, -3.348, 19.138], [-6.444, -2.901, 20.447], [-9.919, -5.118, 20.405], [-5.024, -7.256, 20.479], [-10.648, -10.721, 20.508], [-7.227, -8.662, 20.412], [-5.081, -12.66, 20.428], [-4.193, -1.732, 20.644], [-1.241, -2.291, 21.634], [-3.897, -4.718, 21.484], [-7.322, -5.258, 21.786], [-4.668, -10.028, 21.649], [-9.969, -7.924, 21.564], [-7.889, -11.814, 21.26], [-6.833, -0.319, 21.963]]}}], "notes_on_the_results": {"notes": ["in cell 2 the two interfaces together are rich in the semiconductor's anions, as the search could choose among a face's endings and add atoms; a real contact with fewer to draw on could have another barrier", "at electron barriers under 0.15 eV the Fermi level is inside r²SCAN's own conduction band, whose electrons may hold the barrier up", "in all of its cells the two crystals have mixed, so the interface isn't abrupt: the barrier there is that of the mixed layer found, and not of the contact's own crystal and face, and the interface energy includes the heat of that reaction, as far as this thin cell and short search let it go", "the search could add or remove atoms at the chemical potentials given, as if from a reservoir, and the interface energy includes what that gained; had the two crystals been their only source, with pure elements left over or the alloy's proportions shifted, the same cells would give −0.74 J/m², or less if those elements reacted in turn", "along (001) this ordered alloy is a stack of pure planes, and the search tried only three of each face's four endings, so which parent compound's layer meets the contact, and a surplus of up to a plane, may come from that limit or from only a slight preference"]}, "run_times": ["structure search with the learned potential PET-MAD, 3 runs (115 to 192 atoms): 385 to 693 s each on 16 vCPUs (Intel Xeon).", "r²SCAN relaxation in our DFT code, 2 runs (173 to 192 atoms): 146 to 421 s each on 60 vCPUs (AMD EPYC).", "r²SCAN single point in our DFT code (192 atoms): 980 s on 60 vCPUs (AMD EPYC).", "r²SCAN single point in our DFT code (173 atoms): 223 s on 60 vCPUs (Intel Xeon)."]}